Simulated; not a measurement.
{"formula": "Sc4FeGa12", "space_group": "Im-3m", "property": "magnetocrystalline anisotropy and orbital moments", "method": {"name": "r²SCAN with spin–orbit coupling, by second variation with a local stand-in for r²SCAN's exchange–correlation kernel in the spins' response", "program": "dft", "known_error": "We haven't tested its orbital moments against measurements."}, "notes": ["Orbital moments are means over a site's atoms, within atomic spheres, in second variation, and positive where parallel to the atom's spin.", "The finest k-mesh has 216 points, with 158 empty bands and a smearing of 0.1 eV.", "The remaining notes are on the crystal's structure and ground state.", "r²SCAN puts the magnetic metals Cr, Fe and Co too low in energy beside many of their compounds, so one that has been made can seem unstable, most of all where that element is among its competing phases.", "r²SCAN can give a metal moments that are too large, or that the real one lacks, and can choose the wrong order."], "values": {"anisotropy_constant_MJ_per_m3": null, "spin_magnetisation_T": 0.06, "orbital_moments_μB": {"spins along a": {"Sc": -0.002, "Fe": 0.052}}}, "structure": {"cell": {"a": 8.275}, "sites": [["Sc", "8c", 0.25, 0.25, 0.25], ["Fe", "2a", 0, 0, 0], ["Ga", "12d", 0.25, 0, 0.5], ["Ga", "12e", 0.2866, 0, 0]], "relaxed_in": "r²SCAN", "starting_structure": "a calculated one from the Alexandria database"}, "ground_state": {"method": "r²SCAN", "program": "dft", "energy_above_hull_meV_per_atom": 15, "magnetic_order": "ferromagnetic"}, "notes_on_the_results": {"notes": ["Spin–orbit coupling is added to the collinear state by second variation. In r²SCAN the spin moments within atomic spheres are Fe 1.98 μB.", "The crystal and its order are cubic, so to second order in the coupling no direction is favoured. The fourth-order constant that is left isn't calculated. In a metal it is usually some hundredths of a MJ/m³, but can be much more where an atom has a large orbital moment."]}, "run_times": {"this_property": ["r²SCAN single point with force-theorem magnetic anisotropy (17 atoms, 6×6×6 k-mesh, spin-polarised): 39 s on 16 vCPUs (AMD EPYC)."]}}